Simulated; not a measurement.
{"formula": "CaAgScS3", "space_group": "P2_1/m", "property": "electric field gradients and quadrupole couplings", "method": {"name": "r²SCAN", "program": "dft", "known_error": "In our tests on 74 crystals, 83 quadrupole couplings of various elements lay typically 10% from the measured ones, and within 25% four times in five, though small ones can be far off."}, "notes": ["The gradients are for atoms at rest. Vzz is the tensor's principal value of largest size. A coupling is the size of eQVzz/h, for the isotope's tabulated quadrupole moment Q (Stone, IAEA, INDC(NDS)-0833, 2021). A site's number counts its element's sites in the structure's order.", "The remaining notes are on the crystal's structure and ground state.", "r²SCAN puts Cu's and Ag's filled d levels too high, so such a compound's gap is typically 0.6 to 1.1 eV too narrow, and can close."], "caution": "Some of these results are doubtful; see the notes after them.", "values": {"sites": {"Ag": {"Vzz_1e21_V_per_m2": 9.05, "asymmetry": 0.45}, "Ca": {"Vzz_1e21_V_per_m2": 0.87, "asymmetry": 0.74, "isotope": "43Ca", "quadrupole_coupling_size_MHz": 0.863, "highest_NQR_line_MHz": 0.174}, "Sc": {"Vzz_1e21_V_per_m2": 0.9, "asymmetry": 0.53, "Vzz_axis": "at 15° to its shortest bond (to S)", "isotope": "45Sc", "quadrupole_coupling_size_MHz": 4.79, "highest_NQR_line_MHz": 0.997}, "S1": {"Vzz_1e21_V_per_m2": 4.43, "asymmetry": 0.33, "isotope": "33S", "quadrupole_coupling_size_MHz": 7.43, "highest_NQR_line_MHz": 3.78}, "S2": {"Vzz_1e21_V_per_m2": -1.29, "asymmetry": 0.99, "isotope": "33S", "quadrupole_coupling_size_MHz": 2.17, "highest_NQR_line_MHz": 1.25}, "S3": {"Vzz_1e21_V_per_m2": 5.14, "asymmetry": 0.19, "isotope": "33S", "quadrupole_coupling_size_MHz": 8.63, "highest_NQR_line_MHz": 4.34}}}, "structure": {"cell": {"a": 7.275, "b": 3.821, "c": 9.247, "beta": 106.5}, "sites": [["Ag", "2e", 0.112, 0.25, 0.0909], ["Ca", "2e", 0.26, 0.25, 0.7899], ["Sc", "2e", 0.6886, 0.25, 0.6536], ["S", "2e", 0.0659, 0.25, 0.3445], ["S", "2e", 0.567, 0.25, 0.3654], ["S", "2e", 0.6905, 0.25, 0.9583]], "relaxed_in": "r²SCAN", "starting_structure": "a calculated one from the Open Quantum Materials Database"}, "ground_state": {"method": "r²SCAN", "program": "dft", "energy_above_hull_meV_per_atom": 80, "magnetic_order": "none"}, "notes_on_the_results": {"notes": ["Where the asymmetry is near 1, Vzz's sign and axis say little."]}, "run_times": {"this_property": ["r²SCAN single point with electric field gradients (12 atoms, 160 k-points): 19 s on 4 vCPUs (AMD EPYC)."]}}